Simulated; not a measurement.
{"formula": "NpI3", "space_group": "Cmcm", "property": "effective masses", "method": {"name": "r²SCAN+rVV10 without spin–orbit coupling or phonons, as the bare bands' conductivity masses, averaged over each edge's carriers at 300 K", "program": "The DFT code and BoltzTraP2 26.3.1", "known_error": "We have no test on magnets or on bands as narrow as its electrons', whose masses depend strongly on the functional, and whose real carriers often hop as small polarons."}, "notes": ["The layers lie in the ac plane.", "A carrier's mass is the harmonic mean over directions.", "The distance to the next band is the least at one k-point, among the states within 0.1 eV of the edge.", "The moments are held in their order, which a real crystal may have lost at 300 K. Another order, even of nearly the same energy, can halve or double a heavy mass.", "Values are capped at 50 mₑ. A heavier mass is only rough, and the interpolation's noise can make it far too light.", "In reality an actinide's 5f bands are much changed by spin–orbit coupling and by correlation, which are left out, so the figures for any edge that is made of them are only a rough guide.", "The remaining notes are on the crystal's structure and ground state.", "A partly filled 5f shell has several states in r²SCAN, and a calculation can end in one that is up to 0.1 eV per atom above the lowest, with another gap and another ranking of the magnetic orders.", "The ground state's moments on neptunium are the spins alone, without the orbital moments that spin–orbit coupling brings. The real moments on neptunium, and their order, may be quite different, or they may vanish.", "r²SCAN puts the filled 5f levels of neptunium too high and the empty ones too low, so the real gap may be much wider than r²SCAN's, as it was by 1.5 to 2 eV in our tests of three dioxides.", "With spin–orbit coupling a gap in r²SCAN+rVV10 is usually too narrow, so it needn't be nearer the real one than the gap without.", "r²SCAN+rVV10 can choose the wrong magnetic order, or give one to a crystal that really has none."], "caution": "The crystal's structure or ground state is in some doubt; see the notes after the results.", "values": {"electron_mass_mₑ": 18, "electron_masses_by_direction_mₑ": {"along a": 9.4, "along b": 18, "along c": "over 50"}, "electron_mass_within_layers_mₑ": 19, "electron_density_of_states_mass_mₑ": 6.5, "effective_density_of_conduction_states_at_300_K_per_cm3": 4.2e+20, "distance_to_the_next_conduction_band_of_its_spin_eV": 0.0, "hole_mass_mₑ": 2.3, "hole_masses_by_direction_mₑ": {"along a": 0.88, "along b": 7.0, "along c": "over 50"}, "hole_mass_within_layers_mₑ": 1.8, "hole_density_of_states_mass_mₑ": 2.8, "effective_density_of_valence_states_at_300_K_per_cm3": 1.2e+20, "distance_to_the_next_valence_band_of_its_spin_eV": 0.01}, "structure": {"cell": {"a": 4.316, "b": 14.059, "c": 9.961}, "sites": [["Np", "4c", 0, 0.2406, 0.25], ["I", "4c", 0, 0.5789, 0.25], ["I", "8f", 0, 0.146, 0.5659]], "relaxed_in": "r²SCAN+rVV10", "starting_structure": "a calculated one from the Materials Project"}, "ground_state": {"method": "r²SCAN+rVV10", "program": "dft", "energy_above_hull_meV_per_atom": 0, "magnetic_order": "antiferromagnetic"}, "notes_on_the_results": {"notes": ["Electrons: 9.42 mₑ along a, 17.8 along b and 2700 along c, with a harmonic mean of 18.4. Within the layers the mass runs from 9.42 mₑ along a to 2700 along c, with a harmonic mean of 18.8, or 15.9 with the heavier counted as 50. Their density-of-states mass, with all bands and valleys, is 6.53 mₑ. At the edge's own wavevector, the next band of its spin lies 0.08 eV higher. Among the states within 0.1 eV of the edge, that vertical distance falls to zero.", "Holes: 0.88 mₑ along a, 7.05 along b and 130 along c, with a harmonic mean of 2.34. Within the layers the mass runs from 0.88 mₑ along a to 130 along c, with a harmonic mean of 1.75, or 1.74 with the heavier counted as 50. Their density-of-states mass, with all bands and valleys, is 2.82 mₑ. At the edge's own wavevector, the next band of its spin lies 0.17 eV lower. Among the states within 0.1 eV of the edge, that vertical distance falls to about 0.01 eV.", "The magnetic cell is twice as large as the crystal's primitive cell. That folds the bands, so the next band can be the same one, brought from another wavevector.", "The remaining notes are on the crystal's structure and ground state.", "In its magnetic order, a distortion strains the crystal by up to 0.2% and shifts atoms by up to 0.01 Å, which is averaged out in the structure that is given.", "The ground state's band edges weren't searched for again with spin–orbit coupling, so its gap with that may be too wide."]}, "run_times": {"this_property": ["r²SCAN+rVV10 single point with band energies, 6 runs (16 atoms, 80 k-points, spin-polarised): from 92 s (bands at 36 k-points) to 5.0 min (bands at 320 k-points) on 16 vCPUs (AMD EPYC), summing to 17 min.", "BoltzTraP2, band interpolation and Boltzmann transport (16 atoms, 34 bands, 188 irreducible k-points): 10 s on 4 vCPUs (Intel Xeon).", "Together these used 4.4 vCPU-hours."]}}